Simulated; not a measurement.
{"formula": "Sr3CdBr8", "space_group": "C222", "property": "refractive index and optical absorption", "method": {"name": "r²SCAN+rVV10 by independent particles, moved to HSE06's gap, without excitons, local fields, phonons or spin–orbit coupling", "program": "dft", "known_error": "In our tests on 54 crystals with direct gaps over 1.2 eV, it missed the refractive index measured below the gap by 3% on average, while Abbe numbers were about a quarter too high, and absorption near the edge was often only half the measured."}, "notes": ["The onsets rest on HSE06's gap, which is too narrow in such halides, and leave out excitons, which lower a real edge and so take back part of that error. In our tests on five, that gap lay from 1.5 eV under the measured edge of absorption to 0.3 above it.", "The remaining notes are on the crystal's structure and ground state.", "The gap of a halide in r²SCAN+rVV10 is typically 25 to 35% too narrow, by our tests."], "structure": {"cell": {"a": 8.42, "b": 12.485, "c": 8.56}, "sites": [["Sr", "2a", 0, 0, 0], ["Sr", "4k", 0.25, 0.25, 0.7455], ["Cd", "2d", 0, 0, 0.5], ["Br", "4g", 0, 0.2426, 0], ["Br", "4h", 0, 0.2222, 0.5], ["Br", "8l", 0.238, 0.0061, 0.7321]], "relaxed_in": "r²SCAN+rVV10", "starting_structure": "a calculated one from the Alexandria database"}, "values": {"refractive_index_at_long_wavelengths": 1.73, "electronic_permittivity": 2.99, "refractive_index_at_589_nm": 1.76, "refractive_index_at_589_nm_by_polarisation": {"along a": 1.75, "along b": 1.76, "along c": 1.77}, "birefringence_at_long_wavelengths": 0.015, "birefringence_at_589_nm": 0.017, "abbe_number": 32, "onset_of_direct_absorption_at_1_per_μm_eV": 5.0, "onset_above_band_gap_eV": 0.21, "onset_of_direct_absorption_at_10_per_μm_eV": 5.32, "direct_absorption_at_589_nm_per_μm": 0, "efficiency_of_an_ideal_solar_cell_0.5_μm_thick_by_direct_absorption_percent": 0.0}, "ground_state": {"method": "r²SCAN+rVV10", "program": "dft", "energy_above_hull_meV_per_atom": 81, "magnetic_order": "none"}, "notes_on_the_results": {"notes": ["Every transition is moved up by 0.69 eV, which makes the least direct gap 4.80 eV, as in HSE06. That is also its band gap.", "The transition across r²SCAN+rVV10's least direct gap, at Γ, is weak: its Kane energy 2|p|²/m is 0.02 eV, as a mean over polarisations (0.02 along a, 0.03 along b and 0.00 along c). That is summed over the 2 transitions within about 0.03 eV of the lowest. The first transition at that point whose mean Kane energy is 1 eV or more lies 0.20 eV higher.", "The polarisations' onsets lie close together: their spread, from where one reaches 1 per μm to where all do, is 0.06 eV.", "Up to 12 eV, the mean ε₂, smoothed by 0.1 eV, has peaks of 1.3 at 6.0 eV, 3.9 at 7.1 eV and 4.6 at 8.2 eV."]}, "run_times": {"this_property": ["HSE06 single point with band energies (12 atoms, 3×3×3 k-mesh, bands at 6 k-points): 15 s on 16 vCPUs (AMD EPYC).", "r²SCAN+rVV10 single point with independent-particle optics (12 atoms, 48 k-points, 144 bands, k·p interpolation between the k-points): 2.4 min on 4 vCPUs (Intel Xeon).", "r²SCAN+rVV10 single point with independent-particle optics (12 atoms, 48 k-points, 1 k-point for the optics, 51 empty bands): 50 s on 4 vCPUs (Intel Xeon).", "Together these used 17 vCPU-minutes."]}}